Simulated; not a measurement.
{"formula": "ZrC", "space_group": "Fm-3m", "property": "sound speeds, the Debye temperature, and rough estimates of the thermal conductivity", "method": {"name": "Christoffel's equation for sound, starting from the crystal as relaxed in revTPSS", "program": "VASP 6.6.1", "run_in": "revTPSS", "by_quantity": ["Debye temperature, longitudinal speed of sound, transverse speed of sound: revTPSS, from the elastic constants"], "in_general": "The elastic constants, from strained cells in the ground state's own method, give the speeds and the Debye temperature. Cahill's model gives the conductivity of a glass, and Slack's formula a rough one for the crystal, with no scattering calculated and the anharmonicity guessed from Poisson's ratio. In our test on 51 measured crystals, with r²SCAN's elastic constants, Slack's was typically off by a factor of 2.6, either way. The ground state's own program gives the stresses. Our own scripts fit the elastic constants to them, and apply the published formulas."}, "structure": {"cell": {"a": 4.697}, "sites": [["Zr", "4a", 0, 0, 0], ["C", "4b", 0.5, 0.5, 0.5]], "relaxed_in": "revTPSS", "starting_structure": "a measured one from the Crystallography Open Database"}, "values": {"longitudinal_sound_speed_of_a_polycrystal_in_km/s": 8.29, "shear_sound_speed_of_a_polycrystal_in_km/s": 5.06, "Debye_mean_of_the_sound_speeds_in_km/s": 5.58, "highest_sound_speed_in_any_direction_in_km/s": 8.62, "lowest_sound_speed_in_any_direction_in_km/s": 4.81, "acoustic_impedance_of_a_polycrystal_in_MRayl": 54.9, "Debye_temperature_from_the_elastic_constants_in_K": 707, "least_lattice_thermal_conductivity_at_300_K_by_Cahill's_model_in_W/(m_K)": 1.39, "lattice_thermal_conductivity_at_300_K_by_Slack's_formula_in_W/(m_K)": null}, "notes_on_the_results": {"notes": ["Sound, from the elastic constants by VASP's revTPSS: in a polycrystal 8.29 km/s lengthwise and 5.06 in shear, from a bulk modulus of 229 GPa, a shear modulus of 169 GPa and a density of 6.62 g/cm³. Its acoustic impedance is 54.9 MRayl.", "The three waves' speeds in km/s are 8.62, 4.81 and 4.81 along a. Over all directions they range from 4.81 to 8.62.", "Debye temperature: 707 K, from a mean speed of 5.58 km/s, which is over the single crystal's directions and weights the slowest waves most.", "Cahill's model gives 1.39 W/(m K) at 300 K for the conductivity that its lattice would have as a glass, which is roughly the least that it could have.", "In revTPSS it is a metal, whose electrons carry and scatter heat, so Slack's estimate is left out."]}, "run_times": {"this_calculation": ["The learned potential PET-OMat, finite-difference Hessian to precondition DFT's relaxation, 2 runs (2 atoms): 1 s each on 4 vCPUs (AMD EPYC).", "VASP, revTPSS relaxation in a fixed cell for the elastic constants, 2 runs (2 atoms, 25×25×25 k-mesh, 1 step): 2.3 to 2.5 min each on 16 vCPUs (Intel Xeon).", "Together these used 77 vCPU-minutes."]}}